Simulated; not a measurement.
{"formula": "PaSbSe4", "space_group": "C2/m", "property": "relaxed structure and formation energy", "method": {"name": "r²SCAN+rVV10", "program": "dft", "known_error": "On compounds of Pa to Cm in our tests, with or without rVV10, it missed over 50 measured formation enthalpies by 0.07 to 0.08 eV per atom and 147 volumes by 2.2% on average. Its competing phases and elements may have used any of our builds. Put on one zero, their energies agreed within 0.13 meV per atom in nine of ten, but about one magnetic run in fifty ended in another state."}, "notes": ["A learned potential took the relaxation's first steps, and DFT finished it. No distortion of lower symmetry was looked for, except any that an order of spins or orbitals brings, so the crystal may be unstable against one.", "The values with spin–orbit coupling rest on a further run, with no atom moved. All the others leave it out. With Pa to Cm we haven't tested the coupling's effect on the formation energy against measurement, and it can differ much between functionals and between programs.", "The hull is built from a list of measured and predicted phases of these elements, in the same method. Most of those were relaxed by a learned potential and then loosely by DFT, which in a few left the potential's cell as it was.", "In our tests the cohesive energies of Th to Cm missed by up to 1 eV per atom.", "A label such as Se1 counts that element's sites, in the structure's order.", "Our list of phases has no other structure of this formula, so none was compared.", "Few compounds of Pa have been made, so a missing competing phase is likelier than usual.", "Protactinium has no stable isotope, so this crystal is radioactive.", "Without spin–orbit coupling, a narrow gap in r²SCAN+rVV10 of a compound of Sb, Te, Hg or Tl can be too wide as well as too narrow.", "With spin–orbit coupling a gap in r²SCAN+rVV10 is usually too narrow, so it needn't be nearer the real one than the gap without."], "values": {"formation_energy_eV_per_atom": -0.974, "energy_above_hull_meV_per_atom": 19, "cohesive_energy_eV_per_atom": 4.38, "band_gap_eV": 0.93, "gap_is_direct": false, "least_direct_gap_eV": 1.06, "density_g_per_cm3": 6.22, "volume_Å3_per_atom": 29.75, "magnetic_order": "none", "formation_energy_with_spin_orbit_eV_per_atom": -0.983, "band_gap_with_spin_orbit_eV": 0.77, "least_direct_gap_with_spin_orbit_eV": 0.94, "dimensions_of_bonding": 2, "is_polar": false, "nearest_neighbours_Å": {"Pa–Se": 2.74, "Sb–Se": 2.86}, "neighbours": {"Pa": "6 Se (2 at 2.74 and 4 at 2.81 Å) [PaSe₆ octahedron, angles 85 to 95°]", "Sb": "6 Se (2 at 2.86 and 4 at 2.87 Å) [SbSe₆ octahedron, angles 85 to 95°]", "Se1": "1 Pa at 2.74 Å and 2 Sb at 2.87 Å", "Se2": "2 Pa at 2.81 Å and 1 Sb at 2.86 Å"}, "lowest_mixture_of_other_formulas": [{"formula": "Pa2Se5", "space_group": "C2/c", "share_of_atoms": 0.583, "formation_energy_eV_per_atom": -1.496, "structure_is_from": "Alexandria"}, {"formula": "Sb2Se3", "space_group": "Pnma", "share_of_atoms": 0.417, "formation_energy_eV_per_atom": -0.289, "structure_is_from": "the Materials Project"}], "energy_above_that_mixture_meV_per_atom": 19}, "structure": {"cell": {"a": 14.096, "b": 4.125, "c": 7.1, "beta": 120.16}, "sites": [["Pa", "2a", 0, 0, 0], ["Sb", "2d", 0, 0.5, 0.5], ["Se", "4i", 0.1255, 0, 0.805], ["Se", "4i", 0.3747, 0, 0.7155]], "relaxed_in": "r²SCAN+rVV10", "before_relaxation": {"source": "a calculated one from the Alexandria database", "space_group": "C2/m", "cell": {"a": 15.209, "b": 4.169, "c": 7.159, "beta": 117.7}, "sites": [["Pa", "2a", 0, 0, 0], ["Sb", "2d", 0, 0.5, 0.5], ["Se", "4i", 0.1139, 0, 0.793], ["Se", "4i", 0.3865, 0, 0.7298]]}}, "notes_on_the_results": {"notes": ["Through its 6 Se, Pa shares edges with 2 Pa and 4 Sb. Through its 6 Se, Sb shares edges with 4 Pa and 2 Sb.", "The strongest bonds, judged by their lengths, form layers, and the shortest contact between those is Se–Se at 3.81 Å.", "The formation energy is relative to tetragonal Pa, rhombohedral Sb and trigonal Se.", "No moments survive from a start with parallel spins.", "The band gap is indirect, from the zone-boundary point k = (0, 0, 0.5) to a point near k = (0.06, 0.44, −0.5). The least direct gap lies at the zone-boundary point k = (0, 0, 0.5). Here k is in the reciprocal axes of the conventional cell."]}, "run_times": {"relaxation_and_ground_state": ["The learned potential PET-MAD, first guess at the structure, which DFT may not use (6 atoms): 12 s on 4 vCPUs (AMD EPYC).", "r²SCAN+rVV10 single point, 3 runs (6 atoms): from 7 s (72 k-points) to 22 s (288 k-points) on 4 vCPUs, summing to 43 s.", "r²SCAN+rVV10 relaxation, 3 runs (6 atoms): from 9 s (96 k-points, 4 steps) to 12 s (120 k-points, 9 steps) on 16 vCPUs (AMD EPYC), summing to 30 s.", "r²SCAN+rVV10 single point with band energies (6 atoms, 135 k-points, bands at 205 k-points): 10 s on 16 vCPUs (AMD EPYC).", "r²SCAN+rVV10 single point with band energies (6 atoms, 135 k-points, bands at 44 k-points): 20 s on 4 vCPUs (AMD EPYC).", "r²SCAN+rVV10+SOC single point with band energies, 2 runs (6 atoms, 72 k-points): 8 s (with a search for the band edges over many further k-points) and 9 s (bands at 11 k-points) on 16 vCPUs (AMD EPYC).", "Together these used 20 vCPU-minutes."]}}